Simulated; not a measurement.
{"formula": "Nb14MoPt", "space_group": "P4/mmm", "property": "relaxed structure and formation energy", "method": {"name": "r²SCAN", "program": "dft", "known_error": "On alloys and other crystals with few anions or none in our tests, it missed measured formation enthalpies by 0.05 eV per atom and volumes by 1.5% on average. Its competing phases and elements may have used any of our builds. Put on one zero, their energies agreed within 0.13 meV per atom in nine of ten, but about one magnetic run in fifty ended in another state."}, "notes": ["A learned potential took the relaxation's first steps, and DFT finished it. No distortion of lower symmetry was looked for, except any that an order of spins or orbitals brings, so the crystal may be unstable against one.", "The values with spin–orbit coupling rest on a further run, with no atom moved. All the others leave it out.", "The hull is built from a list of measured and predicted phases of these elements, in the same method. Most of those were relaxed by a learned potential and then loosely by DFT, which in a few left the potential's cell as it was.", "In our tests the cohesive energies of 22 transition metals missed by 0.4 eV per atom on average, and a compound carries its elements' errors in proportion.", "The states at the Fermi level are averaged over about 0.1 eV.", "A label such as Nb1 counts that element's sites, in the structure's order.", "The formation energy is relative to bcc Nb, bcc Mo and fcc Pt.", "Our list of phases has no other structure of this formula, so none was compared."], "values": {"formation_energy_eV_per_atom": -0.145, "energy_above_hull_meV_per_atom": 0, "cohesive_energy_eV_per_atom": 6.48, "band_gap_eV": 0.0, "states_at_fermi_level_per_eV_per_atom": 0.87, "unenhanced_sommerfeld_coefficient_mJ_per_K2_per_mol_of_atoms": 2.05, "density_g_per_cm3": 9.41, "volume_Å3_per_atom": 17.56, "magnetic_order": "none", "formation_energy_with_spin_orbit_eV_per_atom": -0.146, "band_gap_with_spin_orbit_eV": 0.0, "states_at_fermi_level_with_spin_orbit_per_eV_per_atom": 0.87, "dimensions_of_bonding": 3, "is_polar": false, "nearest_neighbours_Å": {"Nb–Mo": 2.81, "Nb–Nb": 2.82, "Nb–Pt": 2.85}, "neighbours": {"Nb1": "12 Nb (8 at 2.82 and 4 at 3.27 Å) and 2 Mo at 3.28 Å", "Nb2": "12 Nb (8 at 2.86 and 4 at 3.27 Å) and 2 Pt at 3.28 Å", "Nb3": "10 Nb (8 at 2.83 and 2 at 3.28 Å), 2 Mo at 3.27 Å and 2 Pt at 3.27 Å", "Nb4": "14 Nb (8 at 2.84, 4 at 3.27 and 2 at 3.28 Å)", "Nb5": "1 Mo at 2.81 Å, 12 Nb (6 at 2.82 to 2.86 and 6 at 3.24 to 3.31 Å) and 1 Pt at 2.85 Å", "Mo": "14 Nb (8 at 2.81, 4 at 3.27 and 2 at 3.28 Å)", "Pt": "14 Nb (8 at 2.85, 4 at 3.27 and 2 at 3.28 Å)"}, "lowest_mixture_of_other_formulas": [{"formula": "Nb7Pt", "space_group": "F4_132", "share_of_atoms": 0.5, "formation_energy_eV_per_atom": -0.252, "structure_is_from": "our own calculations"}, {"formula": "Nb", "share_of_atoms": 0.312}, {"formula": "Nb2Mo", "space_group": "I4/mmm", "share_of_atoms": 0.188, "formation_energy_eV_per_atom": -0.1, "structure_is_from": "Alexandria"}], "energy_above_that_mixture_meV_per_atom": -1}, "structure": {"cell": {"a": 6.541, "c": 6.565}, "sites": [["Nb", "1a", 0, 0, 0], ["Nb", "1c", 0.5, 0.5, 0], ["Nb", "2e", 0, 0.5, 0.5], ["Nb", "2f", 0, 0.5, 0], ["Nb", "8r", 0.2474, 0.2474, 0.252], ["Mo", "1b", 0, 0, 0.5], ["Pt", "1d", 0.5, 0.5, 0.5]], "relaxed_in": "r²SCAN", "before_relaxation": {"source": "a calculated one from the Alexandria database", "space_group": "P4/mmm", "cell": {"a": 6.569, "c": 6.601}, "sites": [["Nb", "1a", 0, 0, 0], ["Nb", "1c", 0.5, 0.5, 0], ["Nb", "2e", 0, 0.5, 0.5], ["Nb", "2f", 0, 0.5, 0], ["Nb", "8r", 0.2474, 0.2474, 0.2517], ["Mo", "1b", 0, 0, 0.5], ["Pt", "1d", 0.5, 0.5, 0.5]]}}, "notes_on_the_results": {"notes": ["The relaxed crystal is itself among the listed phases, one from Alexandria.", "No lower state came from starting with parallel spins."]}, "run_times": {"relaxation_and_ground_state": ["The learned potential PET-MAD, first guess at the structure, which DFT may not use (16 atoms): 20 s on 4 vCPUs (Intel Xeon).", "r²SCAN single point, 4 runs (16 atoms): from 12 s (108 k-points, light settings) to 22 s (108 k-points, spin-polarised, light settings) on 4 vCPUs (AMD EPYC), summing to 70 s.", "r²SCAN single point (16 atoms, 700 k-points): 14 s on 16 vCPUs (AMD EPYC).", "r²SCAN relaxation, 2 runs (16 atoms): 10 s (128 k-points, 5 steps) and 29 s (700 k-points, 4 steps) on 16 vCPUs (AMD EPYC).", "r²SCAN single point with band energies (16 atoms, 150 k-points, bands at 98 k-points): 15 s on 16 vCPUs (AMD EPYC).", "r²SCAN single point with density of states (16 atoms, 5×5×5 k-mesh, 10×10×10 k-mesh for the density of states): 18 s on 16 vCPUs (AMD EPYC).", "r²SCAN+SOC single point with density of states (16 atoms, 5×5×5 k-mesh, 10×10×10 k-mesh for the density of states): 49 s on 16 vCPUs (AMD EPYC).", "Together these used 42 vCPU-minutes."]}}